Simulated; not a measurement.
{"formula": "Ba4PtZn3", "space_group": "Pmm2", "property": "optical response and colour of a metal", "method": {"name": "r²SCAN", "program": "dft", "known_error": "In our tests on 21 metals, its reflectance near 633 nm missed the measured one by 4 percentage points in the median, but by 19 to 28 in copper, TiN and AuAl₂, and in an earlier test by 38 in VN."}, "notes": ["The spectrum is that of independent particles, without local fields or spin–orbit coupling. The free electrons' damping isn't calculated, but taken as 0.1 eV. The transitions between bands are smeared by 0.1 eV, and their lifetimes, which would smooth peaks and dips, are left out.", "A reflectance is a flat surface's at normal incidence, and the colour is that of its mirror reflection in daylight. They and ε are means over polarisations. The film is free-standing and has that mean ε, and the sunlight is AM1.5G. The sphere is far smaller than the wavelength, and a value for a range is a mean over photon energy. The dip is the lowest clear local minimum from 390 to 750 nm, and its place is only rough.", "The lowest plasmon is taken as the first energy at which ε₁ rises through zero with an ε₂ under 2, or under 5 if that zero is sharp. The strongest peak of energy loss can lie far higher."], "values": {"unscreened_plasma_energy_of_free_electrons_eV": 2.71, "least_unscreened_plasma_energy_over_polarisations_eV": 1.5, "polarisation_of_plasmon_and_onset": "along a", "lowest_plasmon_eV": 6.98, "interband_onset_eV": null, "reflectance_percent": {"450 nm": 35, "550 nm": 54, "633 nm": 59, "650 nm": 59}, "permittivity_at_633_nm": {"ε1": -6.3, "ε2": 11}, "dip_in_reflectance": {"wavelength_nm": 440, "reflectance_percent": 35}, "interband_ε2": {"0.5 eV": 61, "0.75 eV": 38, "1 eV": 27, "1.25 eV": 22, "1.5 eV": 17, "2 eV": 9.9, "3 eV": 6.8, "5 eV": 3.8}, "plasmonic_quality_−ε1/ε2_at_633_nm": 0.59, "colour_CIELAB": {"L*": 78, "a*": -2, "b*": 19, "C*": 19}, "sunlight_absorbed_by_an_opaque_piece_percent": 43, "daylight_through_a_10_nm_film_percent": 45, "width_of_hyperbolic_range_eV": 0.0, "absorption_of_a_small_sphere_in_water_um2_per_um3": {"400 to 700 nm": 32, "700 to 1350 nm": 7.4}, "mean_interband_ε2_from_800_to_2500_nm": 30}, "structure": {"cell": {"a": 4.679, "b": 4.786, "c": 12.159}, "sites": [["Ba", "1a", 0, 0, 0], ["Ba", "1b", 0, 0.5, 0.4703], ["Ba", "1c", 0.5, 0, 0.7007], ["Ba", "1d", 0.5, 0.5, 0.2013], ["Pt", "1a", 0, 0, 0.29], ["Zn", "1b", 0, 0.5, 0.7989], ["Zn", "1c", 0.5, 0, 0.3877], ["Zn", "1d", 0.5, 0.5, 0.8989]], "relaxed_in": "r²SCAN", "starting_structure": "a calculated one from the Alexandria database"}, "ground_state": {"method": "r²SCAN", "program": "dft", "energy_above_hull_meV_per_atom": 40, "magnetic_order": "none"}, "notes_on_the_results": {"notes": ["The free electrons' plasma energy is 2.71 eV (3.3 along a, 2.9 along b and 1.5 along c). The plasmon is given for light polarised along a, where the crystal conducts best. With the transitions between bands, the lowest plasmon lies at 6.98 eV, where that polarisation's ε₁ rises through zero and ε₂, with the free electrons' part, is 1.5. By axis, the lowest plasmons are: 6.98 eV along a, none under 8 eV (a zero at 2.66 eV is too damped) along b and none under 8 eV (a zero at 0.11 eV is too damped) along c.", "Up to 8 eV, the mean ε₂ of the transitions between bands has a local peak of 6.9 at 3.2 eV. For light polarised along a, the ε₂ of the transitions between bands is already over 1 at 0.3 eV, the lowest energy that is looked at, so no onset is given. A clear window, in which it stays under 1 just above the plasmon, is looked for only where the plasmon lies under 5 eV.", "At 633 nm, depending on the polarisation, it reflects 61% along a, 57% along b and 58% along c, a contrast of 4 points.", "Between 0.5 and 5 eV, a small sphere of it in water absorbs with its most prominent peak at 2.52 eV, where its cross-section for each volume is 45 μm² per μm³ and ε is −1.1 + 3.9i for the polarisation that absorbs most. By 5 eV that cross-section has risen further, to 119. The sphere's plasmon needs ε₁ near −3.5 and a small ε₂.", "From 2.66 eV to 4.37 eV, ε₁ is negative for one polarisation and positive for another, and that is the widest of several such stretches. But to count as hyperbolic it has to be larger in size than ε₂ in both, and no such range is 0.05 eV wide. Within that stretch it comes nearest at 3.12 eV, where ε is −3.2 + 6.2i along a, 2.0 + 4.7i along b and −0.23 + 9.9i along c."]}, "run_times": {"this_property": ["r²SCAN single point with independent-particle optics (8 atoms, 240 k-points, 120-point k-mesh for the optics, 147 bands, k·p interpolation between the k-points): 2.2 min on 4 vCPUs (AMD EPYC)."]}}